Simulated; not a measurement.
{"material": "amorphous SiO₂/largely crystalline HfO₂ with an oxide layer of Nd", "family": "dipole layers between amorphous silica and largely crystalline hafnia", "design": {"dopant": "Nd", "codopant": null, "share": 50}, "added_cations_1e14_per_cm2": {"Nd": 7.26}, "method": "Learned potentials made this structure. NEP89 quenched the two films, and PET-MAD relaxed them, and then, with every mass set to 25 u, melted the middle of the stack at 5000 K, held it at 3200 K for 4.5 ps, cooled it to 1400 K in 9 ps and then to 100 K, and relaxed it. r²SCAN in our DFT code at 500 eV (PAW, Γ point, dipole correction) then relaxed it for up to 12 steps, towards 0.12 eV/Å. Atoms tagged 0 stayed where the potentials put them, and those tagged 2 moved as one body. The undoped stacks' and crystalline oxides' values were calculated beforehand in our DFT code, with the same PAW files. A threshold shift is the vacuum step of a blank, which is the same stack with a layer of HfO₂, less this stack's. The learned potential is poor for open 4f shells, so it melted La in place of Nd, and only the DFT relaxation tells the two apart. There Nd is trivalent, with its 4f electrons held in the core, so their levels are left out of the gap.", "check_against_measurements": "This method missed its check: for six elements, differences between mean shifts were 0.32 V off, where 0.25 was allowed and predicting no change gives 0.44. That supports a large change's direction, and not its size. The other quantities are unchecked. No measured shift was compared for Nd.", "limits": "There is no silicon channel, gate metal or fixed charge, and the layer was put at the interface by hand. The potentials have no explicit long-range electrostatics. PET-MAD's energies favour large dipoles more than r²SCAN's do, so it probably exaggerates differences between layers. The slab's free faces can set its gap. The melt's height is fixed by an assumed volume for each oxide, which the added thickness mostly repeats.", "note": "This is one small glass. Its step scatters from glass to glass by 0.6 to 1.2 V, depending on the layer, so only the mean of many is a prediction. A state's shares are as our DFT code divides it among the atoms, and another division would give other shares.", "caution": "Some of these results are doubtful; see the notes after them.", "zero_of_the_shifts": "The blank only adds HfO₂ to HfO₂, which should shift nothing, yet its vacuum step lies 0.26 ± 0.05 V from that of the stack with no layer, for an unknown cause. So the zero of these shifts is unsure by about that much, and those from the blank were mostly more negative than the measured ones.", "threshold_shift_of_all_cells_V": {"mean": -0.508, "standard_error": 0.069, "cells": 127, "mean_from_the_stack_with_no_layer": -0.242}, "r2SCAN": {"vacuum_step_hafnia_less_silica_eV": -1.034, "slab_gap_eV": 4.252, "highest_filled_state_shares": {"Si": 0.0, "O": 0.95, "Hf": 0.04, "Nd": 0.01}, "lowest_empty_state_shares": {"Si": 0.0, "O": 0.4, "Hf": 0.56, "Nd": 0.04}, "threshold_shift_V": -0.66, "largest_force_left_eV_per_angstrom": 0.082, "dopants": {"Nd": {"effective_coordination_number": 5.25, "oxygen_bond_angstrom": 2.387, "share_of_its_oxygens_on_Si": 0.45, "share_of_its_oxygens_on_Hf": 0.65}}, "Si_O_Si_bridges": 41, "oxygens_on_one_Si": 14, "O_O_bonds": 0}, "structure_from_the_learned_potentials": {"cell_angstrom": [10.5, 10.5, 30.0], "elements": "Si O O O O O Si O O O O O Si Si O Si O O O Si O O O Si O Si Si Si O O Si Si O Si Si Si O O O Si Si O Si O O Si O O O O O Si O Si O O O O Si O Si O Si O O O O O O O O O O O O O O O Hf Hf O O O O O Hf Hf Hf Hf O O O O O O O Hf O Hf Hf O Hf O Hf Hf O O O O O Hf O O O O O O Hf O O O Hf O O Hf Hf O Hf O O Hf O Hf Hf O Hf O O O O O O Hf Hf Nd O O Nd Nd O O Nd O Nd O O O Nd Nd O O O Nd O", "tags": "11011111001111111000010010000111011000100000100000101010101000101110011111122212122121211121221121222221222111211212211212111112221221221112221111111111111111111111", "positions_angstrom": [[0.534, 1.332, 11.741], [4.132, 3.598, 11.671], [5.498, 1.942, 8.033], [7.121, 8.034, 12.244], [6.436, 10.483, 11.347], [2.608, 6.288, 10.972], [1.905, 6.124, 9.552], [6.191, 5.193, 19.66], [8.62, 5.064, 6.933], [3.021, 6.167, 8.239], [1.923, 2.222, 11.672], [7.521, 2.307, 12.001], [6.129, 8.872, 11.278], [7.343, 0.75, 12.458], [4.089, 1.178, 12.772], [8.819, 5.33, 14.824], [6.508, 4.716, 12.234], [2.45, 4.68, 6.03], [6.457, 4.384, 8.262], [3.416, 8.642, 6.494], [3.221, 0.674, 7.672], [8.466, 5.901, 9.355], [1.993, 8.897, 7.29], [6.089, 3.212, 7.21], [10.153, 6.696, 11.388], [8.752, 9.887, 7.555], [2.376, 6.126, 6.724], [6.188, 8.374, 8.045], [5.011, 3.895, 6.207], [3.853, 1.441, 10.128], [5.005, 1.564, 14.086], [3.508, 2.113, 11.578], [9.232, 0.253, 6.255], [7.899, 3.837, 12.337], [9.671, 5.541, 10.395], [0.744, 7.982, 7.816], [3.233, 3.182, 8.025], [9.786, 8.64, 7.727], [1.182, 7.637, 9.336], [7.53, 5.58, 8.049], [8.826, 3.444, 6.834], [0.48, 1.343, 7.873], [0.002, 1.269, 6.313], [3.533, 9.895, 5.463], [0.604, 5.109, 9.58], [3.462, 3.5, 6.426], [7.404, 2.807, 6.363], [4.726, 8.61, 7.427], [8.807, 0.345, 8.874], [3.287, 2.171, 5.519], [4.258, 5.578, 13.423], [3.953, 1.818, 8.574], [8.657, 10.459, 12.765], [2.821, 0.724, 6.066], [10.378, 1.896, 13.113], [9.991, 2.781, 5.906], [4.478, 1.173, 15.519], [9.069, 2.975, 8.376], [5.042, 4.309, 12.831], [6.768, 6.92, 7.627], [9.789, 1.638, 8.933], [0.836, 6.633, 6.886], [0.743, 2.052, 14.496], [7.237, 9.408, 7.381], [4.669, 8.602, 11.96], [10.223, 1.854, 10.445], [6.479, 0.856, 13.895], [3.229, 7.18, 5.813], [1.272, 0.677, 5.552], [9.058, 4.346, 11.341], [8.358, 3.998, 13.909], [6.102, 8.502, 9.667], [3.703, 5.159, 20.931], [8.954, 8.841, 20.942], [1.644, 8.67, 16.825], [10.132, 5.353, 24.487], [2.075, 5.359, 24.527], [7.643, 3.611, 22.719], [4.177, 2.189, 17.274], [0.927, 0.104, 24.107], [6.09, 1.875, 20.008], [10.17, 3.603, 22.53], [2.076, 8.853, 24.527], [5.061, 6.618, 16.52], [4.877, 5.365, 24.468], [0.205, 0.213, 20.578], [3.508, 8.858, 22.992], [2.174, 3.796, 20.183], [0.882, 3.985, 16.608], [3.441, 7.176, 18.81], [4.878, 1.864, 24.47], [1.329, 9.143, 20.622], [10.169, 7.105, 22.531], [4.918, 7.11, 22.51], [1.364, 3.578, 14.457], [5.974, 3.184, 16.986], [8.76, 5.361, 23.015], [0.882, 2.177, 20.436], [8.76, 1.861, 23.014], [0.928, 7.106, 24.109], [7.645, 7.113, 22.719], [6.168, 0.113, 24.102], [4.877, 8.862, 24.466], [3.11, 7.157, 16.805], [0.929, 3.605, 24.109], [2.389, 0.105, 22.709], [4.917, 3.608, 22.514], [0.415, 7.376, 18.991], [10.193, 9.083, 15.084], [8.868, 5.15, 20.792], [6.17, 3.612, 24.102], [8.882, 1.636, 20.876], [3.86, 8.848, 20.86], [7.317, 5.363, 24.531], [7.664, 0.295, 17.328], [2.392, 3.608, 22.712], [10.132, 8.861, 24.486], [9.615, 3.388, 20.014], [3.51, 8.261, 15.094], [2.079, 1.854, 24.526], [9.708, 0.001, 18.907], [6.17, 7.113, 24.099], [3.792, 3.597, 18.904], [10.037, 6.101, 14.135], [2.09, 7.331, 20.254], [7.723, 0.753, 19.256], [1.899, 5.704, 16.205], [3.509, 1.858, 22.995], [7.32, 1.864, 24.537], [7.642, 0.114, 22.72], [1.685, 9.296, 14.915], [7.317, 8.864, 24.532], [3.508, 5.36, 22.994], [4.622, 0.285, 20.265], [2.389, 7.108, 22.707], [8.76, 8.864, 23.013], [6.331, 9.78, 19.813], [2.39, 2.799, 16.834], [8.427, 2.737, 18.569], [4.916, 0.111, 22.513], [10.137, 1.855, 24.483], [10.168, 0.101, 22.528], [9.416, 7.039, 20.218], [5.187, 3.677, 20.386], [2.524, 8.743, 11.243], [0.846, 10.262, 11.668], [7.527, 6.291, 15.066], [9.467, 8.357, 12.907], [5.671, 7.463, 20.186], [1.226, 5.523, 20.652], [5.265, 3.18, 13.987], [1.661, 5.622, 13.252], [10.308, 2.189, 15.833], [5.5, 7.408, 14.176], [0.598, 3.971, 18.656], [8.108, 7.189, 18.724], [3.999, 0.622, 18.449], [6.814, 5.363, 17.379], [9.755, 8.774, 17.334], [9.197, 4.662, 16.275], [3.598, 2.048, 20.934], [1.582, 8.061, 13.236], [7.94, 2.105, 16.096], [1.713, 0.757, 14.589]]}, "structure_after_r2SCAN": {"cell_angstrom": [10.5, 10.5, 30.0], "elements": "Si O O O O O Si O O O O O Si Si O Si O O O Si O O O Si O Si Si Si O O Si Si O Si Si Si O O O Si Si O Si O O Si O O O O O Si O Si O O O O Si O Si O Si O O O O O O O O O O O O O O O Hf Hf O O O O O Hf Hf Hf Hf O O O O O O O Hf O Hf Hf O Hf O Hf Hf O O O O O Hf O O O O O O Hf O O O Hf O O Hf Hf O Hf O O Hf O Hf Hf O Hf O O O O O O Hf Hf Nd O O Nd Nd O O Nd O Nd O O O Nd Nd O O O Nd O", "tags": "11011111001111111000010010000111011000100000100000101010101000101110011111122212122121211121221121222221222111211212211212111112221221221112221111111111111111111111", "positions_angstrom": [[0.659, 1.392, 11.684], [4.277, 3.633, 11.525], [5.498, 1.942, 8.033], [7.202, 8.163, 12.226], [6.513, 10.561, 11.219], [2.631, 6.308, 10.966], [1.93, 6.149, 9.546], [6.47, 5.412, 19.361], [8.62, 5.064, 6.933], [3.021, 6.167, 8.239], [2.019, 2.342, 11.633], [7.667, 2.375, 11.799], [6.19, 8.957, 11.233], [7.524, 0.812, 12.252], [4.243, 1.254, 12.706], [8.979, 5.424, 14.62], [6.658, 4.788, 12.051], [2.45, 4.68, 6.03], [6.457, 4.384, 8.262], [3.416, 8.642, 6.494], [3.221, 0.674, 7.672], [8.452, 5.915, 9.338], [1.993, 8.897, 7.29], [6.089, 3.212, 7.21], [10.096, 6.9, 11.217], [8.752, 9.887, 7.555], [2.376, 6.126, 6.724], [6.188, 8.374, 8.045], [5.011, 3.895, 6.207], [3.872, 1.409, 10.111], [5.25, 1.646, 13.94], [3.599, 2.165, 11.532], [9.232, 0.253, 6.255], [8.028, 3.886, 12.209], [9.704, 5.642, 10.338], [0.744, 7.982, 7.816], [3.233, 3.182, 8.025], [9.786, 8.64, 7.727], [1.252, 7.682, 9.327], [7.53, 5.58, 8.049], [8.826, 3.444, 6.834], [0.48, 1.343, 7.873], [0.002, 1.269, 6.313], [3.533, 9.895, 5.463], [0.616, 5.178, 9.531], [3.462, 3.5, 6.426], [7.404, 2.807, 6.363], [4.726, 8.61, 7.427], [8.807, 0.345, 8.874], [3.287, 2.171, 5.519], [4.432, 5.642, 13.259], [3.953, 1.818, 8.574], [8.862, 10.514, 12.407], [2.821, 0.724, 6.066], [10.492, 1.927, 13.068], [9.991, 2.781, 5.906], [4.773, 1.27, 15.392], [9.069, 2.975, 8.376], [5.2, 4.368, 12.654], [6.768, 6.92, 7.627], [9.789, 1.638, 8.933], [0.836, 6.633, 6.886], [0.949, 2.169, 14.367], [7.237, 9.408, 7.381], [4.734, 8.684, 11.908], [10.292, 1.875, 10.414], [6.731, 0.956, 13.724], [3.229, 7.18, 5.813], [1.272, 0.677, 5.552], [9.233, 4.415, 11.297], [8.462, 4.047, 13.795], [6.128, 8.5, 9.655], [4.037, 5.338, 20.659], [9.258, 9.04, 20.641], [1.872, 8.802, 16.614], [10.465, 5.539, 24.196], [2.408, 5.545, 24.235], [7.976, 3.797, 22.427], [4.472, 2.396, 17.056], [1.26, 0.289, 23.816], [6.387, 2.038, 19.723], [10.502, 3.788, 22.239], [2.409, 9.038, 24.235], [5.305, 6.766, 16.293], [5.209, 5.551, 24.177], [0.502, 0.4, 20.282], [3.84, 9.044, 22.701], [2.476, 3.978, 19.947], [1.146, 4.136, 16.397], [3.748, 7.358, 18.564], [5.211, 2.05, 24.179], [1.63, 9.344, 20.352], [10.502, 7.291, 22.239], [5.251, 7.296, 22.219], [1.555, 3.689, 14.242], [6.267, 3.414, 16.773], [9.093, 5.546, 22.723], [1.189, 2.345, 20.139], [9.092, 2.047, 22.723], [1.26, 7.291, 23.818], [7.978, 7.298, 22.428], [6.501, 0.299, 23.811], [5.21, 9.048, 24.175], [3.358, 7.301, 16.562], [1.261, 3.79, 23.818], [2.722, 0.291, 22.417], [5.25, 3.794, 22.222], [0.711, 7.546, 18.74], [10.365, 9.213, 14.901], [9.178, 5.33, 20.508], [6.502, 3.798, 23.81], [9.194, 1.803, 20.596], [4.145, 9.028, 20.579], [7.65, 5.548, 24.24], [7.909, 0.462, 17.083], [2.724, 3.794, 22.42], [10.465, 9.047, 24.195], [9.906, 3.556, 19.733], [3.688, 8.349, 14.841], [2.411, 2.04, 24.235], [10.006, 0.166, 18.611], [6.502, 7.298, 23.808], [4.077, 3.794, 18.655], [10.213, 6.15, 13.925], [2.393, 7.537, 20.006], [8.012, 0.881, 18.991], [2.146, 5.864, 15.87], [3.841, 2.043, 22.703], [7.652, 2.05, 24.245], [7.974, 0.3, 22.429], [1.856, 9.419, 14.718], [7.649, 9.05, 24.241], [3.84, 5.546, 22.703], [4.927, 0.468, 19.99], [2.721, 7.294, 22.416], [9.092, 9.049, 22.722], [6.603, 9.913, 19.523], [2.698, 3.029, 16.572], [8.725, 2.891, 18.298], [5.249, 0.297, 22.222], [10.469, 2.04, 24.192], [10.5, 0.287, 22.236], [9.702, 7.219, 19.937], [5.503, 3.87, 20.096], [2.603, 8.751, 11.149], [1.091, 10.357, 11.583], [7.728, 6.449, 14.813], [9.56, 8.408, 12.825], [5.9, 7.648, 19.887], [1.557, 5.716, 20.403], [5.469, 3.265, 13.82], [1.922, 5.77, 13.263], [10.564, 2.37, 15.732], [5.665, 7.448, 13.983], [0.891, 4.178, 18.417], [8.423, 7.372, 18.404], [4.245, 0.821, 18.212], [7.098, 5.58, 17.127], [10.017, 8.926, 17.142], [9.324, 4.807, 16.103], [3.918, 2.242, 20.657], [1.66, 8.136, 13.094], [8.204, 2.348, 15.953], [1.931, 0.891, 14.478]]}, "notes_on_the_results": {"known_limit": "Where our DFT code holds a lanthanide's 4f shell in the core, it uses pslibrary's PAW files with an added f projector. That projector was set by agreement with VASP, so a repeat in VASP isn't wholly independent. "}, "run_times": ["melt and quench of 2 cells with the learned potential PET-MAD, 64 runs (164 atoms): 2,869 to 5,592 s each on 4 vCPUs (AMD EPYC, Intel Xeon).", "r²SCAN relaxation in our DFT code, 127 runs (164 atoms): 146 to 1,504 s each on 16 vCPUs (AMD EPYC, Intel Xeon).", "HSE06 single point in our DFT code, 4 runs (164 atoms): 504 to 680 s each on 16 vCPUs (AMD EPYC, Intel Xeon)."]}